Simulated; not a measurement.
{"material": "ZnO with Ca on 25% of the cation sites, as a (0001) film at -2% biaxial strain", "series": ["ZnO with 12 X on cation sites, in a cell of 48 formula units, as a film at -2% strain: the element X changes", "ZnO with n Ca on cation sites, in a cell of 48 formula units, as a film at -2% strain: the number n changes", "ZnO with 12 Ca on cation sites, in a cell of 48 formula units, as a film: the strain changes"], "method": "Plane-wave PAW DFT in our DFT code, with static nuclei, in a neutral periodic cell of 48 formula units, Zn36Ca12O48. Structures were searched with the learned potential PET-MAD, which also proposed the steps, and relaxed on r²SCAN+rVV10's forces at the k-point (¼, ¼, ¼). Values in r²SCAN, PBEsol and LDA are each relaxed again in that functional, on its own lattice, and HSE06's are single points on the r²SCAN+rVV10 structures. Energies, gaps and charges are taken on four k-points that include Γ, after a search for lower electronic states, which also tries spin in the main method, and in the others if the gap is narrow. A gap is between the last filled and the first empty level there, a defect's included. The smooth cutoff is centred at 570 eV, or 510 eV in HSE06. The film is a bulk cell with no surfaces, whose plane is held at this strain from the same composition's stress-free wurtzite phase (positive is tensile). Its height is free. The cations are in one fixed quasi-random arrangement. Coordinations are Hoppe's effective ones, with their weighted bond lengths. The layered structure is the wurtzite's own cell, relaxed with each column's mean buckling held at zero, so it needn't be a minimum. Two cells' levels are lined up by the mean electrostatic potential at their O atoms. There is no vibrational, surface or interface energy.", "known_errors": ["The checks against measurements give mean differences, for r²SCAN+rVV10 unless another method is named. Our marks were set beforehand. A value's is in brackets, and changes between compositions or stresses have to be within 50% of their size, with 80% going the right way.", "The lattice constant a, against AlScN and GaScN films: 0.8% off on 13 values (mark 1%); the changes are 31% off; 9 of 9 go the right way. This met our marks.", "The ratio c/a, against AlScN, AlBN, GaScN and ZnMgO films: 0.9% off on 20 values (mark 1.5%); the changes are 33% off; 12 of 12 go the right way. This met our marks.", "The HSE06 gap, against AlScN, AlBN, AlYN and ZnMgO films: 12% off on 13 values (mark 10%); the changes are 39% off; 7 of 8 go the right way. This missed our marks.", "The dopant's share past which rock salt is lower than wurtzite, against where it first appears in films: 33% off on 4 values (mark 25%). This missed our marks. It's 49% against 35 to 40% in AlScN, 37% against 58% in ZnMgO, and 19% against 30% in AlCrN.", "Other dopants weren't checked, nor the effects of vacancies or strain.", "VASP's r²SCAN+rVV10 differs by 1% on 7 energies (of 339 meV per formula unit on average).", "In undoped crystals, on 33 energies (of 350 meV per formula unit on average), the differences from the RPA are 3% for r²SCAN+rVV10, 5% for r²SCAN, 9% for PBEsol, 6% for LDA and 4% for HSE06.", "A doped cell's stress-free phases are searched twice, the second time harder. So a lower form may remain.", "Another quasi-random arrangement of the dopants changed 36 energies between phases by 5% on average, and 27 meV per formula unit at most."], "changes": {"from": "ZnO with Ca on 25% of the cation sites, as a (0001) film at 0% biaxial strain", "the wurtzite phase's gap, in eV": {"r²SCAN+rVV10": 0.0, "r²SCAN": 0.0, "PBEsol": -0.01, "LDA": -0.02, "HSE06": 0.03, "methods_agree_on_the_sign": "too close to tell"}, "the wurtzite phase's last filled and first empty levels, in eV": {"HSE06": [0.03, 0.05]}}, "phases": {"wurtzite": {"search": "PET-MAD relaxed 17 starts, of which 17 kept this phase, and r²SCAN+rVV10 refined 1.", "r²SCAN+rVV10": {"a_A": 3.303, "c_A": 5.352, "c_over_a": 1.62, "mean_u": 0.38, "least_and_most_buckling_of_a_column_A": [0.38, 0.74], "volume_per_cation_site_A3": 25.28, "by_element": {"Zn": {"coordination": 4.0, "bond_A": 1.968, "bader_charge_e": 1.27}, "Ca": {"coordination": 4.0, "bond_A": 2.206, "bader_charge_e": 1.53}, "O": {"coordination": 3.7, "bond_A": 2.001, "bader_charge_e": -1.33}}, "mean_stress_in_the_plane_GPa": -2.7}, "r²SCAN": {"a_A": 3.311, "c_A": 5.376}, "PBEsol": {"a_A": 3.298, "c_A": 5.381}, "LDA": {"a_A": 3.257, "c_A": 5.31}, "gap_eV": {"r²SCAN+rVV10": 1.88, "r²SCAN": 1.92, "PBEsol": 1.42, "LDA": 1.5, "HSE06": 3.18}}, "layered hexagonal (held flat)": {"not_found": "In r²SCAN+rVV10 it distorted past our own limit of 0.40 Å rms. It ended 0.81 Å rms from that lattice's sites. That end lies at +170.0 meV per formula unit from the wurtzite phase."}}, "r²SCAN+rVV10_structure_of_the_wurtzite_phase": {"cell_A": [[9.909, 0.0, 0.0], [0.0, 11.442, 0.0], [0.0, 0.0, 10.704]], "fractional_positions": {"Zn": "0.0050 0.0081 0.9931; 0.1657 0.2509 0.0025; 0.9983 0.1636 0.2494; 0.1627 0.4130 0.2408; 0.9887 0.0030 0.5013; 0.1464 0.2546 0.5000; 0.9919 0.1702 0.7505; 0.1602 0.4148 0.7540; 0.9992 0.4944 0.9930; 0.0020 0.6736 0.2543; 0.1523 0.9247 0.2622; 0.9905 0.4980 0.5044; 0.1545 0.7509 0.5031; 0.9860 0.6604 0.7377; 0.1584 0.9188 0.7404; 0.3266 0.1814 0.2675; 0.5112 0.4105 0.2651; 0.5104 0.2459 0.4975; 0.3313 0.4961 0.0100; 0.4961 0.7499 0.9919; 0.5114 0.9257 0.2618; 0.5068 0.7466 0.5060; 0.5054 0.9125 0.7408; 0.8372 0.2462 0.9960; 0.6753 0.1592 0.2641; 0.6784 0.9943 0.5067; 0.8327 0.2491 0.5068; 0.6744 0.1603 0.7449; 0.8412 0.4154 0.7556; 0.6669 0.5049 0.9957; 0.8321 0.7438 0.9926; 0.8432 0.9204 0.2494; 0.6799 0.5038 0.5091; 0.8328 0.7508 0.4985; 0.6786 0.6725 0.7520; 0.8459 0.9140 0.7447", "Ca": "0.1302 0.7561 0.9928; 0.3338 0.9953 0.0274; 0.5130 0.2627 0.0192; 0.3341 0.9973 0.4768; 0.3226 0.1566 0.7480; 0.5109 0.4147 0.7370; 0.3293 0.6735 0.2362; 0.3210 0.4923 0.4835; 0.3284 0.6710 0.7556; 0.6824 0.9884 0.9918; 0.8455 0.4127 0.2456; 0.6690 0.6770 0.2426", "O": "0.0013 0.0053 0.1800; 0.1614 0.2472 0.1896; 0.9912 0.1640 0.4346; 0.1320 0.4087 0.4216; 0.9981 0.0093 0.6848; 0.1442 0.2574 0.6833; 0.0028 0.1713 0.9361; 0.1673 0.4154 0.9419; 0.0211 0.5173 0.1754; 0.1497 0.7699 0.1955; 0.9941 0.6611 0.4384; 0.1388 0.9106 0.4422; 0.0003 0.4968 0.6877; 0.1414 0.7548 0.6887; 0.9701 0.6455 0.9188; 0.1623 0.9334 0.9225; 0.3314 0.0074 0.2423; 0.5057 0.2425 0.2252; 0.3256 0.1935 0.4524; 0.5225 0.4134 0.4507; 0.3335 0.9745 0.6826; 0.5124 0.2313 0.6803; 0.3310 0.1744 0.9548; 0.4977 0.4376 0.9400; 0.3401 0.4790 0.2014; 0.4991 0.7795 0.1726; 0.3303 0.6848 0.4497; 0.5272 0.9056 0.4413; 0.3168 0.4919 0.6874; 0.5179 0.7479 0.6883; 0.3266 0.6636 0.9708; 0.4968 0.9067 0.9233; 0.6741 0.0001 0.1994; 0.8319 0.2315 0.1807; 0.6744 0.1586 0.4479; 0.8312 0.4113 0.4510; 0.6768 0.9940 0.6932; 0.8318 0.2535 0.6911; 0.6798 0.1695 0.9274; 0.8303 0.4125 0.9448; 0.6563 0.4933 0.1800; 0.8530 0.7617 0.1754; 0.6702 0.6638 0.4478; 0.8357 0.9125 0.4340; 0.6945 0.5124 0.6924; 0.8340 0.7550 0.6813; 0.6639 0.6700 0.9410; 0.8663 0.9011 0.9273"}}, "run_times": ["one phase's search with PET-MAD, and its r²SCAN+rVV10 relaxations in our DFT code, 2 runs (96 atoms): 131 to 190 s each on 8 vCPUs (AMD EPYC, Intel Xeon).", "one phase's r²SCAN+rVV10 relaxations in our DFT code as a clamped film, with starts and steps from PET-MAD (96 atoms): 237 s on 8 vCPUs (Intel Xeon).", "one route's r²SCAN+rVV10 relaxations and elastic bands in our DFT code, with starts and steps from PET-MAD (96 atoms): 2,524 s on 8 vCPUs (AMD EPYC 9755).", "r²SCAN+rVV10 single points in our DFT code, with a search for lower electronic states and Bader charges (96 atoms): 452 s on 8 vCPUs (AMD EPYC 9755).", "the phases, bands and saddle relaxed again in r²SCAN, in our DFT code, with steps from PET-MAD (96 atoms): 1,742 s on 8 vCPUs (AMD EPYC 9755).", "r²SCAN single points in our DFT code, with a search for lower electronic states (96 atoms): 68 s on 8 vCPUs (AMD EPYC 9755).", "the phases, bands and saddle relaxed again in PBEsol, in our DFT code, with steps from PET-MAD (96 atoms): 1,118 s on 8 vCPUs (AMD EPYC 9755).", "PBEsol single points in our DFT code, with a search for lower electronic states (96 atoms): 74 s on 8 vCPUs (AMD EPYC 9755).", "the phases, bands and saddle relaxed again in LDA, in our DFT code, with steps from PET-MAD (96 atoms): 1,254 s on 8 vCPUs (AMD EPYC 9755).", "LDA single points in our DFT code, with a search for lower electronic states (96 atoms): 59 s on 8 vCPUs (AMD EPYC 9755).", "HSE06 single points in our DFT code, with a search for lower electronic states (96 atoms): 23 s on one H100."]}